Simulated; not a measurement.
{"formula": "BeO", "space_group": "P6_3mc", "property": "the optical frequencies, with the atoms that move in each", "method": {"name": "lattice dynamics at Γ, starting from the crystal as relaxed in revPBE", "program": "our DFT code", "run_in": "revPBE", "as_run": ["Our DFT code calculated the vibrations at Γ by perturbation theory in revPBE, for the relaxed crystal."], "in_general": "The harmonic frequencies at the zone centre of the primitive cell are calculated in the ground state's own method and magnetic order, for a metal or an insulator. They leave out the longitudinal shift, anharmonicity and the rest of the zone, so they can't show that a crystal is stable. Against 15 or more crystals' measurements, r²SCAN's and HSE06's highest frequency was typically 2 or 3% off, more if soft. Our DFT code gives the force constants, or VASP the forces on displaced atoms, from which our own scripts take them. The scripts impose the crystal's symmetry and the acoustic sum rule, and find the modes."}, "notes": ["Our DFT code calculated the vibrations at Γ by perturbation theory in revPBE, for the relaxed crystal."], "structure": {"cell": {"a": 2.729, "c": 4.431}, "sites": [["Be", "2b", "1/3", "2/3", 0], ["O", "2b", "1/3", "2/3", 0.3779]], "relaxed_in": "revPBE", "starting_structure": "a measured one from the Crystallography Open Database"}, "values": {"lowest_optical_vibration_at_Γ_in_cm⁻¹": 326, "highest_vibration_at_Γ_without_the_longitudinal_shift_in_cm⁻¹": 847}, "notes_on_the_results": {"notes": ["Optical vibrations at Γ in cm⁻¹, each with the element that has the largest share of its kinetic energy: 326 (×2, 68% O), 645 (64% Be), 647 (×2, 68% Be), 684 (93% O), 688 (×2, 64% Be), 847 (93% Be). In a polar crystal these are the transverse frequencies.", "Each element's frequency in cm⁻¹, if one of its atoms moved in every primitive cell, all in step, with the other atoms held, as a root mean square over sites and directions: Be 606 and O 482. That leaves out the forces between an atom and its own copies, the nearest 2.7 Å away, so an atom that moved alone could be far faster. The root mean square of all the frequencies at Γ, with the three acoustic ones as zero, is 547 cm⁻¹."]}, "run_times": {"this_calculation": ["Our DFT code, revPBE DFPT Γ-point phonons with their ground state (4 atoms, 405 k-points): 4 s on 4 vCPUs (Intel Xeon)."]}}